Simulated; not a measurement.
{"subject": "A step of wet etching: the Ge–Te bond of GeH₂(OH)–TeGeH₃, attacked in water by HCl, with 3 further water molecules", "context": "The cluster is a free molecule that stands for one site of GeTe, with no lattice to hold it. The etchant is met in hydrochloric acid and the SC-2 clean. Clusters and etchants are crossed systematically, so this needn't be a workable etch, and one step's rate isn't a film's etch rate.", "cluster_smiles": "[OH][GeH2:1][Te:2][GeH3]", "etchant_smiles": "[ClH:3]", "numbered_atoms": "1 is the centre, 2 leaves it, and 3 or an atom like it attacks. Protons on N, O, S and halogens are free to move, so the names are of the starting forms.", "total_charge": 0, "method": {"search": "A learned potential (OrbMol-v2), with a correction for the solvent that we fitted to DFT, searched at random for the complexes, intermediates and saddles, with protons passing directly or by way of the other molecules. It kept only paths on which the named etchant breaks the named bond, though a water may bind the centre too, and which leave the cluster's other bonds whole. So an attack by another of the molecules, on another bond or on a capping group may be faster. Most of that search ran on a quicker network that we taught to copy the potential, which then refined the lowest. All structures are closed shells, so no path by way of radicals, or of the solid's own electrons and holes, was searched.", "structures_and_vibrations": "B3LYP-D4 in PySCF, in a C-PCM continuum of water with SMD's radii (but at least 2 Å for metals), then converged the lowest candidates, followed each saddle downhill to both its ends by relaxations in short steps, and gave the vibrations, by differences of its forces. Its basis is def2-SVP on H to F, and def2-TZVP on heavier atoms without the main groups' f functions, with diffuse functions on N, chalcogens and halogens. Every structure, vibration and energy here is from DFT or beyond. ", "energies": "Final energies are single points by PySCF, in the def2-TZVPD basis with density fitting, in SMD's continuum of water at 25 °C, with SMD18's radii for Br and I and at least 2 Å for each metal. Elements past Kr have def2's scalar-relativistic core potentials, and there is no other relativity, no spin–orbit coupling and no counterpoise correction. The second continuum is C-PCM, with 1.2 times the van der Waals radii (1.32 Å for H, and at least 2.4 Å for metals) and no surface tensions. The values in a vacuum are on the same structures. There most ions with two or more negative charges don't bind their last electrons, which only the basis holds in. CCSD(T) is a composite estimate of its basis limit in a vacuum, with ωB97M-V's solvation energy added: Hartree–Fock in quadruple zeta, MP2's correlation extrapolated from triple and quadruple zeta (both by PySCF), and Psi4's DLPNO-CCSD(T) less its local MP2 in triple zeta, with its normal cut-offs, but for a tight one on pairs and looser ones on triples. The bases are jun-cc-pV(n+d)Z for H, B to F and Al to Cl, cc-pwCVnZ for the d block, and aug-cc-pwCVnZ less its highest diffuse shell for the heavier p block, with core potentials from Cu on. The d block's outer cores and the heavier p block's d shells are correlated, and other cores are frozen. On 14 small reactions of ours, the local approximation was 0.014 eV (0.6% of their mean size) from canonical CCSD(T) on average, and at most 0.04 eV (3%), and bound every complex a little too weakly.", "charges_and_bond_orders": "Charges, Wiberg's bond orders (both in intrinsic atomic orbitals) and frontier levels are ωB97M-V's in SMD. Atoms are numbered by their lines in that point's own structure, and angles are in degrees.", "free_energies": "A free energy adds to each method's energy the zero-point and thermal terms of a rigid rotor and harmonic oscillator, with Grimme's free-rotor entropy for soft modes, at 1 mol/L. Each state is the lowest arrangement that was found for it, with no symmetry number or entropy of conformers, so values are for one bond. Changes of conformer and of hydrogen bonds, the moves of protons away from an intermediate's centre or within the reactants' and products' complexes, and a metal's uptake of water are all taken to be fast.", "barriers_and_rates": "The barrier is the largest rise in free energy along the path, from the separate reactants, their complex, or any intermediate that is reached before that rise's top. B3LYP-D4, with estimated thermal terms, judges which minima off the path are so reached. But where such a minimum seemed deep enough to raise the barrier, and its way in lay within about 30 kJ/mol of that top, ωB97M-V at 25 °C settles it for all methods. Every method's barrier is along the path that is lowest by ωB97M-V, which needn't be its own lowest. Rates are Eyring's, with no tunnelling or recrossing. The continuum is that of pure water at 25 °C at every temperature, which is a rough stand-in for a hot or concentrated bath, and its own entropy is counted in the energy. Bringing molecules together costs a gas's entropy here, so a barrier from the separate reactants probably grows too fast with temperature, by roughly 15 kJ/mol in 100 K, and these rates give no reliable activation energy."}, "known_errors": "These calculations missed their check against measurements, in every method. On 31 measured rates of molecules in water, ωB97M-V's barriers are 13 kJ/mol (17%) off on average, which is over a hundredfold in rate. It orders 49 of 53 clearly different pairs of molecules' rates rightly, but its differences are about as far off as the measured ones are large. Against 19 etch rates of Si, Ge and their compounds, each taken as one site's barrier, it's 27 kJ/mol (30%) off, and orders only 16 of 21 clear pairs rightly, so it doesn't predict selectivities. Its 22 activation energies are 30 kJ/mol (51%) too low on average. No molecule tested an oxidation, fluoride's attack on Si, or any bond of Si or Ge but Si–O, and nothing tested HfO₂, ZrO₂, a low-k film or any III–V compound but AlN. In our own tests, three new searches in place of the one, with an earlier and less thorough way of following them up, moved 102 barriers by 4 kJ/mol (6%) on average, 13 of them by over 10, and by at most 26. Converging and vibrating the structures again in a triple-zeta basis on every atom moved 21 smaller cases' barriers by 1.2 kJ/mol (1.4%) on average, and by at most 4. The forces leave out the grid's response. Adding it, on a finer grid, moved 34 structures' free energies by 0.3 kJ/mol on average (0.4% of a typical barrier), and by at most 3.", "separate_reactants": {"about": "The zero of every level is the cluster alone at 1 mol/L, and the etchant together with its waters at 1 mol/L, each in the continuum. That leaves out the coming together of Cl⁻ and H₃O⁺ from a dilute bath, whose free energy is +22 kJ/mol by ωB97M-V at 1 mol/L, from three waters round each.", "cluster": {"centre": "Ge2", "centre's_charge": 0.75, "centre's_neighbours": [{"atoms": "Ge2–Te3", "group": "Te(Ge), which leaves", "length_ang": 2.576, "bond_order": 1.01, "charge": -0.18}, {"atoms": "Ge2–O1", "group": "OH", "length_ang": 1.825, "bond_order": 0.73, "charge": -0.89, "hydrogen_bonds_accepted": 0, "angle_from_the_leaving_atom": 111}, {"atoms": "Ge2–H6", "group": "H", "length_ang": 1.534, "bond_order": 0.93, "charge": -0.09, "angle_from_the_leaving_atom": 112}, {"atoms": "Ge2–H7", "group": "H", "length_ang": 1.539, "bond_order": 0.92, "charge": -0.09, "angle_from_the_leaving_atom": 108}], "highest_filled_eV": -8.332, "lowest_empty_eV": 0.651}, "etchant_with_its_waters": {"molecules": "Cl⁻ + H₃O⁺ + 2 H₂O", "highest_filled_eV": -9.665}}, "mechanism": "direct: no adduct of the new group was found to lie on the path", "lowest_path_found": [{"point": "the reactants' complex", "molecules": "Ge₂TeH₇O⁺ + Cl⁻ + 3 H₂O", "free_energy_at_25_C_kJ_per_mol": {"ωB97M-V": 11.4, "PBE0-D3(BJ)": 7.9, "r²SCAN-D4": 13.8, "LC-ωPBE-D3(BJ)": 11.0, "ωB97M-V in C-PCM": 20.8}, "energy_without_thermal_terms_by_ωB97M-V_kJ_per_mol": -45.2, "centre": "Ge2", "centre's_charge": 0.72, "centre's_neighbours": [{"atoms": "Ge2–Te3", "group": "Te(Ge), which leaves", "length_ang": 2.551, "bond_order": 1.07, "charge": -0.09}, {"atoms": "Ge2–O1", "group": "OH₂", "length_ang": 1.899, "bond_order": 0.58, "charge": -0.7, "hydrogen_bonds_accepted": 0, "angle_from_the_leaving_atom": 110}, {"atoms": "Ge2–H10", "group": "H", "length_ang": 1.529, "bond_order": 0.95, "charge": -0.05, "angle_from_the_leaving_atom": 112}, {"atoms": "Ge2–H11", "group": "H", "length_ang": 1.53, "bond_order": 0.94, "charge": -0.06, "angle_from_the_leaving_atom": 114}]}, {"point": "saddle 1", "what": "Between the two ends of its descents, Ge2–Cl5 forms and Ge2–Te3 breaks.", "unstable_mode_per_cm": "37i", "that_mode_mostly_changes": ["Ge2–Te3"], "free_energy_at_25_C_kJ_per_mol": {"ωB97M-V": 56.4, "PBE0-D3(BJ)": 52.0, "r²SCAN-D4": 56.8, "LC-ωPBE-D3(BJ)": 57.5, "ωB97M-V in C-PCM": 64.5}, "energy_without_thermal_terms_by_ωB97M-V_kJ_per_mol": -3.5, "centre": "Ge2", "centre's_charge": 0.87, "centre's_neighbours": [{"atoms": "Ge2–Te3", "group": "Te(Ge), which leaves", "length_ang": 3.048, "bond_order": 0.43, "charge": -0.57}, {"atoms": "Ge2–O1", "group": "OH", "length_ang": 1.845, "bond_order": 0.68, "charge": -0.81, "hydrogen_bonds_accepted": 1, "angle_from_the_leaving_atom": 87}, {"atoms": "Ge2–Cl5", "group": "Cl", "length_ang": 2.356, "bond_order": 0.6, "charge": -0.54, "hydrogen_bonds_accepted": 0, "angle_from_the_leaving_atom": 176}, {"atoms": "Ge2–H10", "group": "H", "length_ang": 1.522, "bond_order": 0.91, "charge": -0.08, "angle_from_the_leaving_atom": 84}, {"atoms": "Ge2–H11", "group": "H", "length_ang": 1.523, "bond_order": 0.91, "charge": -0.07, "angle_from_the_leaving_atom": 88}]}, {"point": "the products' complex", "molecules": "GeH₃OCl + GeTeH₄ + 3 H₂O", "free_energy_at_25_C_kJ_per_mol": {"ωB97M-V": 30.5, "PBE0-D3(BJ)": 41.8, "r²SCAN-D4": 42.6, "LC-ωPBE-D3(BJ)": 31.4, "ωB97M-V in C-PCM": 35.3}, "energy_without_thermal_terms_by_ωB97M-V_kJ_per_mol": -10.6, "centre": "Ge2", "centre's_charge": 1.01, "centre's_neighbours": [{"atoms": "Ge2–Te3", "group": "TeH(Ge), which leaves", "length_ang": 4.377, "bond_order": 0, "charge": -0.06}, {"atoms": "Ge2–O1", "group": "OH", "length_ang": 1.79, "bond_order": 0.79, "charge": -0.85, "hydrogen_bonds_accepted": 1}, {"atoms": "Ge2–Cl5", "group": "Cl", "length_ang": 2.216, "bond_order": 0.81, "charge": -0.4, "hydrogen_bonds_accepted": 0}, {"atoms": "Ge2–H10", "group": "H", "length_ang": 1.526, "bond_order": 0.93, "charge": -0.07}, {"atoms": "Ge2–H11", "group": "H", "length_ang": 1.528, "bond_order": 0.91, "charge": -0.08}]}], "barrier": {"at_25_C_kJ_per_mol": {"ωB97M-V": 56.4, "PBE0-D3(BJ)": 52.0, "r²SCAN-D4": 56.8, "LC-ωPBE-D3(BJ)": 57.5, "ωB97M-V in C-PCM": 64.5}, "range_over_the_methods_kJ_per_mol": 12.5, "that_range_as_percent_of_ωB97M-V's_barrier": 22, "by_ωB97M-V_it_runs": "from the separate reactants to saddle 1", "its_parts_by_ωB97M-V_kJ_per_mol": {"energy_in_a_vacuum": -37.2, "the_continuum": 33.7, "zero_point_energy": 8.0, "thermal_enthalpy": 2.0, "minus_T_times_entropy": 49.9}, "the_same_rise_by_the_structures'_B3LYP-D4_kJ_per_mol": 65.1}, "rates": [{"celsius": 25, "barrier_by_ωB97M-V_kJ_per_mol": 56.4, "log10_of_the_rate_per_second_with_1_mol_per_L_of_etchant_with_its_parts_together": {"ωB97M-V": 2.9, "PBE0-D3(BJ)": 3.7, "r²SCAN-D4": 2.8, "LC-ωPBE-D3(BJ)": 2.7, "ωB97M-V in C-PCM": 1.5}}, {"celsius": 80, "barrier_by_ωB97M-V_kJ_per_mol": 66.2, "log10_of_the_rate_per_second_with_1_mol_per_L_of_etchant_with_its_parts_together": {"ωB97M-V": 3.1, "PBE0-D3(BJ)": 3.7, "r²SCAN-D4": 3.0, "LC-ωPBE-D3(BJ)": 2.9, "ωB97M-V in C-PCM": 1.9}}], "net_reaction": {"about": "That bond's reaction with the neutral reagent, between separate molecules in the continuum with no explicit water, each at 1 mol/L but for water, which is pure. Against eight measured equilibria, ωB97M-V's net reactions are 28 kJ/mol (109%) too favourable for the four in which HF replaces a borate's OH, and 6 (47%) off on average for the rest.", "smiles": "Cl + [OH][GeH2][Te][GeH3] >> [GeH3][TeH] + [OH][GeH2][Cl]", "free_energy_at_25_C_kJ_per_mol": {"ωB97M-V": -23.4, "PBE0-D3(BJ)": -15.8, "r²SCAN-D4": -20.3, "LC-ωPBE-D3(BJ)": -18.5, "CCSD(T)": -16.9, "ωB97M-V in C-PCM": -18.3}, "energy_without_thermal_terms_by_ωB97M-V_kJ_per_mol": -13.2}, "other_saddles_or_held_points": {"about": "These are the structures' own B3LYP-D4 energies, with no thermal terms, above the reactants' complex. None is on the paths above.", "list": [{"between": ["the reactants' complex", "an adduct"], "is_a_saddle": true, "energy_kJ_per_mol": 33.4, "changing_bonds_ang": ["O–H 1.27", "Ge–O 2.82", "O–H 1.16"]}, {"between": ["the products' complex", "an adduct"], "is_a_saddle": true, "energy_kJ_per_mol": 76.9, "changing_bonds_ang": ["Ge–Te 3.00", "Ge–Cl 2.39"]}]}, "starts_in_the_search": 9777, "series": ["GeH₂(OH) bound to a chalcogen, in which what changes is the group that leaves", "GeH₂(OH)–TeGeH₃ with each etchant"], "structures_ang": {"the separate cluster": ["O -0.177 -1.857 -1.475", "Ge 0.936 -0.418 -1.333", "Te 1.473 0.083 1.137", "Ge -0.880 1.077 1.620", "H 0.217 -2.649 -1.076", "H 0.113 0.700 -1.985", "H 2.254 -0.745 -2.057", "H -1.179 2.175 0.584", "H -1.946 -0.029 1.546", "H -0.809 1.664 3.039"], "the reactants' complex": ["O -1.069 -1.026 -1.085", "Ge -1.328 -1.899 0.582", "Te 0.562 -1.302 2.189", "Ge -0.419 1.047 2.767", "Cl 1.474 2.788 -1.272", "O -1.296 1.508 -0.988", "O 1.139 -1.586 -2.199", "O 2.632 -0.017 -0.612", "H -0.182 -1.258 -1.574", "H -1.279 -3.368 0.160", "H -2.692 -1.332 0.980", "H 0.465 2.121 2.117", "H -1.852 1.100 2.214", "H -0.404 1.181 4.298", "H 2.288 0.895 -0.790", "H -1.654 1.767 -0.124", "H -1.153 0.005 -1.041", "H 1.187 -1.285 -3.120", "H -0.401 1.943 -1.045", "H 1.770 -1.005 -1.688", "H 2.213 -0.276 0.231"], "saddle 1": ["O 2.247 0.215 0.688", "Ge 1.753 -1.532 0.365", "Te 0.975 -0.625 -2.439", "Ge -1.532 -0.921 -1.991", "Cl 2.256 -2.117 2.591", "O -1.664 0.006 1.905", "O -0.144 2.539 -1.051", "O 0.230 1.662 1.334", "H -1.700 -0.656 1.192", "H 0.273 -1.860 0.507", "H 2.844 -2.381 -0.274", "H -1.733 -1.607 -0.616", "H -2.198 -1.811 -3.065", "H -2.279 0.431 -1.964", "H 2.440 0.640 -0.167", "H -1.456 -0.502 2.706", "H -0.524 1.015 1.576", "H -1.079 2.582 -1.307", "H 0.219 1.780 -1.565", "H 0.009 2.058 0.411", "H 1.062 1.084 1.163"], "the products' complex": ["O 0.868 0.804 1.991", "Ge 2.198 1.735 1.238", "Te 1.843 -0.832 -2.290", "Ge -0.711 -0.569 -2.695", "Cl 1.372 2.614 -0.620", "O 0.540 -1.688 1.035", "O -1.766 1.381 1.440", "O -2.174 -1.268 0.808", "H -2.213 1.657 2.254", "H 2.499 2.915 2.156", "H 3.333 0.813 0.795", "H -1.146 0.633 -1.846", "H -1.429 -1.851 -2.241", "H -0.981 -0.308 -4.188", "H 0.808 -0.132 1.642", "H -0.438 -1.626 0.893", "H 0.926 -1.639 0.138", "H 1.866 -2.297 -3.085", "H -0.815 1.279 1.689", "H -2.127 -0.299 1.005", "H -2.455 -1.324 -0.118"]}, "run_times": ["search by a learned potential (OrbMol-v2) plus a model of solvation, 2 runs (11 to 21 atoms): 124 to 1,667 s each on 16 vCPUs (AMD EPYC).", "convergence of saddles, with the descents to their ends, by B3LYP-D4 in C-PCM water, in PySCF, 5 runs (21 atoms): 523 to 1,971 s each on 8 vCPUs (AMD EPYC, Intel Xeon).", "relaxation of the lowest candidates by B3LYP-D4 in C-PCM water, in PySCF, 2 runs (21 atoms): 499 to 540 s each on 8 vCPUs (AMD EPYC).", "vibrations by B3LYP-D4 in C-PCM water, in PySCF, 3 runs (21 atoms): 660 to 978 s each on 16 vCPUs (AMD EPYC, Intel Xeon).", "def2-TZVPD single points in PySCF, in four functionals in SMD water, and in ωB97M-V also in C-PCM and a vacuum, 10 runs (2 to 21 atoms): 9 to 841 s each on 4 vCPUs (AMD EPYC, Intel Xeon).", "search by a learned potential (OrbMol-v2) plus a model of solvation, 4 runs (2 to 10 atoms): 9 to 240 s each on 4 vCPUs (AMD EPYC, Intel Xeon).", "relaxation of the lowest candidates by B3LYP-D4 in C-PCM water, in PySCF, 5 runs (2 to 11 atoms): 16 to 324 s each on 4 vCPUs (AMD EPYC).", "vibrations by B3LYP-D4 in C-PCM water, in PySCF, 5 runs (2 to 11 atoms): 7 to 281 s each on 4 vCPUs (AMD EPYC, Intel Xeon)."]}